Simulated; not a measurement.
{"formula": "Mg4Sb2O9", "space_group": "P-3c1", "property": "point defect", "of": {"defect": "Yb on Mg's site", "site_is_one_of": [["Mg", "4d", "1/3", "2/3", 0.0175], ["Mg", "4d", "1/3", "2/3", 0.3131]]}, "method": {"name": "r²SCAN supercell at one k-point, searched from several starting structures in PBEsol, corrected for its size, and set against HSE06's band edges", "program": "VASP 6.6.1, with our DFT code for the band edges and the permittivity, and pydefect 0.10.1 for the correction", "known_error": "Levels of a 4f shell weren't checked against measurement, but in r²SCAN Eu's lay 1.1 and 2.9 eV nearer the valence band, in two crystals, than an empirical model of spectra puts them; formation energies were 0.5 eV off for Schottky and Frenkel pairs, nearly all in halides, and a like calculation of neutral oxygen vacancies was 0.8 eV off."}, "notes": ["Charges from +2 to −2 were calculated, in a supercell of 120 atoms whose images lie 10.3 Å apart. There, at one mean-value k-point, away from Γ, VASP relaxed 15 defect structures with PBEsol, and then, with r²SCAN, the best at each charge that the defect held. A relaxation stops, often at its first step in the second functional, once it is predicted to gain under 4 meV more in the first or 8 meV in the second, and that gain is counted. One that runs out of steps may have up to 50 meV left. The size correction (after Kumagai and Oba) uses a static permittivity of 8.3 to 11.1 by axis.", "Each charge's spin was chosen at a k-point that splits degenerate levels, and in PBEsol unless another came close there, so a higher one may be the true one. An electron that might trap itself beside it wasn't sought. Only the nearest neighbours are listed, so longer bonds may be left out.", "The remaining notes are on the crystal's structure and ground state.", "The gap in r²SCAN is typically 20 to 30% too narrow, by our tests."], "caution": "Some of these results are doubtful; see the notes after them.", "structure": {"cell": {"a": 5.169, "c": 13.962}, "sites": [["Mg", "4d", "1/3", "2/3", 0.0175], ["Mg", "4d", "1/3", "2/3", 0.3131], ["Sb", "4c", 0, 0, 0.1441], ["O", "6f", 0.2864, 0, 0.25], ["O", "12g", 0.0288, 0.3525, 0.9144]], "relaxed_in": "r²SCAN", "starting_structure": "a calculated one from the Alexandria database"}, "values": {"stable_charges": null, "transition_levels": null, "formation_energy_with_fermi_level_at_valence_band_top_eV": null, "formation_energy_with_fermi_level_in_mid_gap_eV": null}, "ground_state": {"method": "r²SCAN", "program": "our DFT code", "energy_above_hull_meV_per_atom": 0, "magnetic_order": "none"}, "notes_on_the_results": {"notes": ["The band edges are HSE06's, by our DFT code, 4.8 eV apart. Aligned by the mean electrostatic potential, HSE06's valence-band top lies 0.87 eV below r²SCAN's, and its conduction-band bottom 0.27 eV above r²SCAN's, whose gap is 3.68 eV with the supercell's settings. These values leave out spin–orbit coupling, which hardly changes the ground state's gap. Unless it is said below, a deep level stays put while those edges move, so its depth changes by that edge's shift.", "The defect's levels aren't settled, since at a charge of +2, 0 and −2 a run didn't finish or didn't settle.", "The study goes on without counting those runs of the defect, so none of the numbers below is settled. That leaves no calculated state at a charge of 0 and −2, though one there may be stable. It may lie far lower, so any formation energy below may be far too high, and any charge beyond those that were calculated is a guess. As the Fermi level rises through the gap, the defect's charge goes from +2 to +1, then 0. (+2/+1) lies 0.49 eV above the valence-band top and 4.33 eV below the conduction-band bottom. (+1/0) isn't settled: at a charge of 0, a state that holds its electron may be missing. It isn't known whether the defect can turn negative.", "At a charge of +1, with one unpaired electron and 94% of the atoms' spin on one Yb, it has 6 O at 2.14 to 2.24 Å, where Mg had 6 O at 2.06 to 2.15 Å. At a charge of +2, with two unpaired electrons and 56% of the atoms' spin on one Yb, it has 6 O at 2.12 to 2.21 Å, where Mg had 6 O at 2.06 to 2.15 Å.", "Formation energy, not settled: 0.04 eV with the Fermi level in mid-gap (−2.86 eV at the valence-band top and 2.39 eV or less at the conduction-band bottom), under the conditions of growth that favour the defect most, with chemical potentials, counted from the elements at 0 K, of −5.54 eV for Yb and −3.74 eV for Mg, in equilibrium with solid MgO from the Materials Project, solid MgSb₂O₄ from the Materials Project and solid Yb₃SbO₇ (structure by analogy). Where the energy is below zero, the defect would form until it had moved the Fermi level.", "At a charge of +2 the defect can capture an electron from the conduction-band bottom, which frees 4.33 eV. Its luminescence isn't settled, since its levels aren't, so these numbers are only for information. The atoms then move, by 0.7 amu^½ Å in mass-weighted distance, and give 0.31 eV to phonons, so the emission peaks at 4.02 eV. Of that relaxation, 0.22 eV is the correction for the cell's size, mostly for the ions' polarisation beyond it. The motion and its forces are only those within the cell. By the forces that set off that motion, the phonons' mean energy is 77 meV, and so the Huang–Rhys factor is 4.1. That makes the band 0.37 eV wide at half its height in the cold, and 0.39 eV at 300 K. The two states' parabolas cross 12.8 eV up, which is the classical barrier to capture without light. Any error in HSE06's gap passes into these energies.", "At a charge of +2, 0 and −2 at least one starting structure didn't settle, or rearranged the whole cell, and is left out. It didn't settle on every site, so a lower one may have been missed. Where Yb has a partly filled d or f shell, its levels are less sure, since r²SCAN misplaces such a shell. Spin–orbit coupling is left out, though it is strong in the f shell of Yb."]}, "run_times": {"this_property": ["Our DFT code, HSE06 single point (30 atoms, 36 k-points): 46 s on 16 vCPUs (AMD EPYC).", "Our DFT code, r²SCAN single point with band energies (30 atoms, 72 k-points, bands at 4 k-points): 16 s on 4 vCPUs (AMD EPYC).", "Our DFT code, r²SCAN DFPT Γ-point phonons, permittivity and Born charges with their ground state (30 atoms, 36 k-points, further k-points of its own for the field's response): 64 s on 16 vCPUs (AMD EPYC).", "pydefect, finite-size charge corrections, 8 runs: 2 to 3 s each on 4 vCPUs, summing to 19 s.", "Its runs, timed or not, include those on the perfect crystal, and any on an element, but not those behind its hull of competing phases."]}}